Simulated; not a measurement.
{"formula": "Ta4N5", "space_group": "I4/m", "property": "thermal expansion", "method": {"name": "the quasi-harmonic approximation to first order (Grüneisen's relation), by finite displacements in r²SCAN", "program": "The DFT code for the forces and stresses, with our own scripts for the phonons and their sums", "known_error": "In our test of r²SCAN on 24 metals, mostly elements, the mean coefficient near 300 K was typically 10% from the measured one, and nine in ten were within 27%, while along an axis r²SCAN and PBEsol differed by up to 7 × 10⁻⁶/K in seven metals, and by 17 in a layered one."}, "notes": ["The phonons are frozen waves at 3 special wavevectors, in supercells of up to 18 atoms, with the crystal pulled and pushed by up to 0.8%.", "The modes and the stiffness are kept as at 0 K, so above 300 K a real crystal's coefficient usually rises further than these do.", "The full quasi-harmonic approximation, which lets the crystal soften as it swells and here, as a simplification, takes each frequency as a straight line in the strain, is no surer than the first order.", "In our test, a finer set of wavevectors typically moved the Grüneisen parameter of a group of modes by under 0.1, but by up to 0.4, and its mean frequency by up to 6%.", "The listed modes are at the volume of 0 K, and their Grüneisen parameters are for pressure from all sides. A single mode's is less sure than a group's, above all at a low frequency.", "In a metal the axes are much less sure than their mean.", "Left out are defects, melting and other changes of phase, and any anharmonicity beyond the modes' shift with strain.", "A mean coefficient is over the directions, and at one temperature unless a range is named. The bulk moduli are Reuss's bound. Those at 0 and 300 K are the static lattice's at those temperatures' volumes, so they have only the softening that comes from swelling. The modes are grouped by frequency, and their Grüneisen parameters are weighted by heat capacity. Those, the thermal pressures and any compliances are at the volume of 0 K with zero-point motion, and the mean coefficient is the thermal pressure over three times the modulus there.", "Wavevectors q are in the reciprocal axes of the conventional cell. After ≡ comes the shortest equivalent one.", "The values leave out spin–orbit coupling."], "structure": {"cell": {"a": 6.862, "c": 4.267}, "sites": [["Ta", "8h", 0.1055, 0.2832, 0], ["N", "2a", 0, 0, 0], ["N", "8h", 0.1915, 0.5916, 0]], "relaxed_in": "r²SCAN", "starting_structure": "a calculated one from the Materials Project"}, "values": {"mean_linear_expansion_at_300_K_1e-6_per_K": 5.5, "expansion_by_axis_at_300_K_1e-6_per_K": {"a": 6.7, "b": 6.7, "c": 3.2}, "thermal_pressure_by_axis_at_300_K_MPa_per_K": {"a": 5.2, "b": 5.2, "c": 4.3}, "compliances_at_0_K_per_TPa": {"S11 + S12": 1.52, "S13": -0.3, "S33": 1.48}, "mean_linear_expansion_by_temperature_1e-6_per_K": {"100 K": 2.8, "200 K": 4.4, "300 K": 5.5, "400 K": 6.1, "500 K": 6.5, "700 K": 6.8, "1000 K": 7.1, "1300 K": 7.2}, "mean_linear_expansion_from_300_to_1000_K_1e-6_per_K": 6.6, "fully_quasi_harmonic_expansion_at_300_K_1e-6_per_K": 5.7, "mean_gruneisen_parameter_at_300_K": 1.8, "mean_frequency_by_half_of_the_modes_cm-1": {"lower": 166, "upper": 568}, "gruneisen_parameter_by_half_of_the_modes": {"lower": 1.9, "upper": 1.7}, "part_of_mean_expansion_by_half_of_the_modes_1e-6_per_K": {"lower": 3.6, "upper": 1.9}, "thermal_pressure_at_300_K_MPa_per_K": 5.0, "zero_point_swelling_percent_of_volume": 0.54, "volume_at_300_K_Å3_per_atom": 11.26, "density_at_300_K_g_per_cm3": 13.01, "static_bulk_modulus_GPa": 310, "bulk_modulus_at_0_K_GPa": 304, "bulk_modulus_at_300_K_GPa": 300, "heat_capacity_at_constant_pressure_at_300_K_J_per_K_mol_atoms": 19.0, "specific_heat_at_300_K_J_per_g_K": 0.215, "electrons_part_of_heat_capacity_J_per_K_mol_atoms": 0.1, "calculated_wavevectors": [{"at": "q = (1/2, 1/2, 0)", "percent_of_zone": 25.0, "modes_as_cm-1_and_gruneisen_parameter": [[89, 3.7], [91, 0.5], [107, 2.0], [112, 1.0], [119, 1.6], [121, 2.9], [141, 1.5], [143, 1.8], [148, 1.4], [164, 1.7], [169, 1.6], [203, 1.62], [383, -0.04], [423, 1.2], [442, 0.81], [462, 1.18], [464, 0.93], [523, 2.2], [526, 2.42], [549, 2.19], [572, 2.07], [581, 1.85], [588, 1.74], [595, 1.91], [636, 1.73], [697, 1.73], [708, 1.68]]}, {"at": "q = (0, 0, 1) ≡ (1, 0, 0)", "percent_of_zone": 25.0, "modes_as_cm-1_and_gruneisen_parameter": [[106, 1.7], [106, 1.7], [116, 0.7], [116, 0.7], [118, 2.4], [130, 1.3], [137, 0.9], [139, 2.2], [157, 1.8], [157, 1.8], [167, 1.2], [193, 1.86], [379, -0.15], [438, 1.12], [438, 1.12], [438, 0.97], [473, 1.14], [490, 2.68], [563, 2.12], [563, 2.12], [570, 1.98], [570, 1.98], [581, 1.82], [596, 1.75], [614, 1.75], [685, 1.77], [685, 1.77]]}, {"at": "q = (1/2, 0, 1/2)", "percent_of_zone": 50.0, "modes_as_cm-1_and_gruneisen_parameter": [[78, 4.5], [90, 2.3], [93, 4.3], [122, 2.9], [134, 1.8], [145, 1.3], [146, 1.7], [152, 2.7], [169, 1.7], [179, 1.85], [186, 1.78], [206, 1.71], [351, 0.12], [432, 1.25], [439, 0.88], [461, 1.07], [477, 1.35], [538, 2.06], [551, 2.19], [571, 1.98], [603, 1.79], [609, 1.75], [641, 1.76], [648, 1.71], [655, 1.76], [693, 1.75], [711, 1.69]]}]}, "ground_state": {"method": "r²SCAN", "program": "dft", "energy_above_hull_meV_per_atom": 52, "magnetic_order": "none"}, "notes_on_the_results": {"notes": ["The wavevectors were chosen by the learned potentials PET-OMAD and PET-MAD, which give 5.0 and 5.3 × 10⁻⁶/K for the mean coefficient at 300 K, on structures that the potentials relaxed and DFT didn't. To judge by them, this set may miss the mean coefficient by 0.2 × 10⁻⁶/K, and an axis by 0.7.", "Modes with a negative Grüneisen parameter cancel under 1% of what the rest adds to the mean coefficient.", "In DFT the crystal has no imaginary mode at the wavevectors that were calculated for these numbers, near the volume that zero-point motion gives it. The electrons are smeared by 0.25 eV, which can hide an instability that comes from states near the Fermi level. The crystal is stable throughout the zone in the learned potentials PET-OMAD, PET-MAD and PET-OMat, on structures that the potentials relaxed and DFT didn't.", "A separate calculation of its harmonic spectrum, by frozen waves, found no imaginary mode at its own wavevectors."]}, "run_times": {"this_property": ["The learned potential PET-OMAD, relaxation, and quasi-harmonic phonons in supercells (9-atom unit cell): 1.9 min on 4 vCPUs (AMD EPYC).", "The learned potential PET-MAD, relaxation, and quasi-harmonic phonons in supercells (9-atom unit cell): 2.6 min on 4 vCPUs (AMD EPYC).", "The learned potential PET-OMat, relaxation, and quasi-harmonic phonons in supercells (9-atom unit cell): 1.9 min on 4 vCPUs (AMD EPYC).", "r²SCAN single point, 14 runs (9 atoms, 640 k-points): 6 to 51 s each on 4 vCPUs, summing to 3.2 min.", "r²SCAN single point, 4 runs (9 atoms, 640 k-points): 14 to 16 s each on 4 vCPUs (AMD EPYC), summing to 59 s.", "r²SCAN single point, 120 runs (18 atoms): from 9 s to 36 s (both of those: 160 k-points) on 16 vCPUs, summing to 30 min.", "Together these used 8.8 vCPU-hours."]}}